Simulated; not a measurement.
{"formula": "CaAu2Zn9", "space_group": "I4_1/amd", "property": "optical response and colour of a metal", "method": {"name": "r²SCAN", "program": "dft", "known_error": "In our tests on 21 metals, its reflectance near 633 nm missed the measured one by 4 percentage points in the median, but by 19 to 28 in copper, TiN and AuAl₂, and in an earlier test by 38 in VN."}, "notes": ["The spectrum is that of independent particles, without local fields or spin–orbit coupling. The free electrons' damping isn't calculated, but taken as 0.1 eV. The transitions between bands are smeared by 0.1 eV, and their lifetimes, which would smooth peaks and dips, are left out.", "A reflectance is a flat surface's at normal incidence, and the colour is that of its mirror reflection in daylight. They and ε are means over polarisations. The film is free-standing and has that mean ε, and the sunlight is AM1.5G. The sphere is far smaller than the wavelength, and a value for a range is a mean over photon energy.", "The lowest plasmon is taken as the first energy at which ε₁ rises through zero with an ε₂ under 2, or under 5 if that zero is sharp. The strongest peak of energy loss can lie far higher. Over 8 eV ε₁ often grazes zero, so the plasmon can be many eV wide, and another zero could have counted. Its energy hasn't been tested against measurement."], "values": {"unscreened_plasma_energy_of_free_electrons_eV": 4.28, "least_unscreened_plasma_energy_over_polarisations_eV": 3.56, "polarisation_of_plasmon_and_onset": "across c", "lowest_plasmon_eV": 11.1, "interband_onset_eV": null, "reflectance_percent": {"450 nm": 68, "550 nm": 67, "633 nm": 69, "650 nm": 70}, "permittivity_at_633_nm": {"ε1": -15, "ε2": 26}, "interband_ε2": {"0.5 eV": 102, "0.75 eV": 69, "1 eV": 43, "1.25 eV": 40, "1.5 eV": 42, "2 eV": 25, "3 eV": 13, "5 eV": 3.9}, "plasmonic_quality_−ε1/ε2_at_633_nm": 0.58, "colour_CIELAB": {"L*": 86, "a*": 1, "b*": 0, "C*": 1}, "sunlight_absorbed_by_an_opaque_piece_percent": 29, "daylight_through_a_10_nm_film_percent": 17, "width_of_hyperbolic_range_eV": 0.0, "absorption_of_a_small_sphere_in_water_um2_per_um3": {"400 to 700 nm": 12, "700 to 1350 nm": 3.2}, "mean_interband_ε2_from_800_to_2500_nm": 55}, "structure": {"origin_choice": 2, "cell": {"a": 10.659, "c": 6.899}, "sites": [["Ca", "4a", 0, 0.75, 0.125], ["Au", "8d", 0, 0, 0.5], ["Zn", "4b", 0, 0.25, 0.375], ["Zn", "32i", 0.1216, 0.0406, 0.1749]], "relaxed_in": "r²SCAN", "starting_structure": "a calculated one from the Alexandria database"}, "ground_state": {"method": "r²SCAN", "program": "dft", "energy_above_hull_meV_per_atom": 6, "magnetic_order": "none"}, "notes_on_the_results": {"notes": ["The free electrons' plasma energy is 4.28 eV (4.6 across c and 3.6 along c). The plasmon is given for light polarised across c, where the crystal conducts best. With the transitions between bands, the lowest plasmon lies at 11.10 eV, where that polarisation's ε₁ rises through zero and ε₂, with the free electrons' part, is 1.3.", "For light polarised across c, the ε₂ of the transitions between bands is already over 1 at 0.3 eV, the lowest energy that is looked at, so no onset is given. A clear window, in which it stays under 1 just above the plasmon, is looked for only where the plasmon lies under 5 eV.", "At 633 nm, by axis, ε is −10 + 20i across c and −25 + 38i along c. Depending on the polarisation, it reflects 65% across c and 76% along c, a contrast of 11 points.", "The absorption of a small sphere of it in water has no strong, clear peak between 0.5 and 5 eV, but rises to 126 μm² per μm³ by 5 eV. The sphere's plasmon needs ε₁ near −3.5 and a small ε₂.", "From 0.70 eV to 1.52 eV, ε₁ is negative for one polarisation and positive for another. But to count as hyperbolic it has to be larger in size than ε₂ in both, and no such range is 0.05 eV wide. Within that stretch it comes nearest at 1.28 eV, where ε is −16 + 37i across c and 16 + 51i along c."]}, "run_times": {"this_property": ["r²SCAN single point with independent-particle optics (24 atoms, 160 k-points, 80-point k-mesh for the optics, 287 bands, k·p interpolation between the k-points): 82 s on 16 vCPUs (Intel Xeon)."]}}